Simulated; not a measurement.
{"material": "monolayer Bi₂Se₃ on Ti₂CCl₂", "family": "contacts to monolayer semiconductors", "design": {"channel": "Bi2Se3", "contact": "Ti2CCl2", "face": null}, "system": "monolayer Bi₂Se₃ on Ti₂CCl₂", "channel": "Bi₂Se₃", "contact": "Ti₂CCl₂", "contact_structure": "chlorine-ended MXene", "contact_face": "(0001)", "method": "One unstrained sheet on a slab of the contact, relaxed in r²SCAN+rVV10 by our DFT code, with 0.1 eV of Gaussian smearing, from a structure that the learned potential PET-MAD had chosen and relaxed. The Fermi level and the electrostatic potential are from r²SCAN+rVV10 single points in our DFT code. The work of separation is from r²SCAN+rVV10 single points on the whole and its two parts, in our DFT code. The free sheet's HSE06 band edges, from our DFT code, with spin–orbit shifts from HSE06 runs with and without the coupling in our DFT code, are placed by the electrostatic potential at the sheet's innermost atoms. The values are the cells' weighted mean. The check against measurements used spin–orbit shifts from r²SCAN+rVV10 in VASP, and wasn't repeated with the shifts that are used here.", "check_against_measurements": {"summary": "Against published spectra of 18 monolayers on clean conductors (such as those of Bruix et al.), hole barriers were 0.20 eV off (root mean square, and 0.64 at worst), and the change from one channel to another 0.13 eV off, while three monolayer transistors' electron barriers (Xing et al. and Liu et al.) were 0.16 to 0.63 eV under the calculated ones. The change from one contact to another is much less sure: in those spectra it was 0.23 eV off, no better than predicting no change (0.20), and in devices, mostly of thicker flakes that were calculated as one sheet, it was 0.34 eV off against 0.42, a gain that rests on one laboratory's series, with only 5 of 14 large calculated changes measured at half their size or more. One more measured contact gave no result, as its relaxation didn't settle. A later comparison, with one spectrum each of MoSSe, WSSe, PtTe₂, phosphorene, arsenene and PbI₂ (such as that of Sakano et al.), was worse: their hole barriers were 0.38 eV off (0.73 for phosphorene), and a change of channel 0.41 eV, against 0.73 for predicting none. Beyond those, only the dichalcogenides of Mo and W, PtSe₂, InSe and GaSe were compared. The other properties, the metallic compounds and most of the other contacts weren't.", "properties": {"electron barrier": {"bar": "missed, with an error of 0.23 eV in a change of contact in spectra, against 0.20 for predicting no change, though it met the bar in devices and, over all the spectra, for a change of channel", "least_change_taken_as_resolved": "0.45 eV"}, "hole barrier": {"bar": "missed, with an error of 0.23 eV in a change of contact in spectra, against 0.20 for predicting no change, though it met the bar in devices and, over all the spectra, for a change of channel", "least_change_taken_as_resolved": "0.45 eV"}}, "failed": {"a barrier's change between two contacts, against spectra": "an error in a change of 0.23 eV, against a bar of 0.40 and 0.20 for predicting no change, though it beat that against devices"}}, "limits": "This is an ideal, clean and static contact to an undoped sheet, unlike a metal that is evaporated straight onto one. The free sheet's edges are moved rigidly, which leaves out the contact's screening of the gap and the mixing of their states. Barriers read from transistors can be far lower. Only pure Fe, Co and Ni have spin, and no charge density wave is looked for, though a contact's free top layer can relax into one. The sheet can shift one thin slab's work function by up to about 0.3 eV.", "caution": "Some of these results are doubtful; see the notes after them.", "definitions": "The electron barrier is the sheet's conduction edge less the Fermi level, and the hole barrier the Fermi level less its valence edge. The spacing is between the two facing planes of atoms. The work of separation parts the two without letting either relax.", "free_sheet": {"structure": "quintuple layer", "lattice_A": [4.129, 4.129], "ionisation_energy_eV": 6.283, "electron_affinity_eV": 5.511}, "values": {"electron_barrier_eV": -0.722, "hole_barrier_eV": 1.494, "work_function_of_slab_underside_eV": 4.448, "vacuum_level_change_on_adding_sheet_eV": 0.347, "rigid_work_of_separation_J_per_m2": 0.247, "spacing_between_outer_planes_A": 3.369}, "cells": [{"contact_thickness": "2 layers", "contact_strains": [-0.029, -0.029], "area_A2": 59.07, "weight": 1, "values": {"electron_barrier_eV": -0.722, "hole_barrier_eV": 1.494, "work_function_of_slab_underside_eV": 4.448, "vacuum_level_change_on_adding_sheet_eV": 0.347, "rigid_work_of_separation_J_per_m2": 0.247, "spacing_between_outer_planes_A": 3.369}, "largest_force_eV_per_A": 0.009, "structure_from_learned_potential": {"cell_A": [[8.259, 0.0, 0.0], [-4.129, 7.152, 0.0], [0.0, 0.0, 38.889]], "symbols": ["Bi", "Bi", "Se", "Se", "Se", "Bi", "Bi", "Se", "Se", "Se", "Bi", "Bi", "Se", "Se", "Se", "Bi", "Bi", "Se", "Se", "Se", "Cl", "Cl", "Cl", "Cl", "Cl", "Cl", "Cl", "Ti", "Ti", "Ti", "Ti", "Ti", "Ti", "Ti", "C", "C", "C", "C", "C", "C", "C", "Ti", "Ti", "Ti", "Ti", "Ti", "Ti", "Ti", "Cl", "Cl", "Cl", "Cl", "Cl", "Cl", "Cl", "Cl", "Cl", "Cl", "Cl", "Cl", "Cl", "Cl", "Ti", "Ti", "Ti", "Ti", "Ti", "Ti", "Ti", "C", "C", "C", "C", "C", "C", "C", "Ti", "Ti", "Ti", "Ti", "Ti", "Ti", "Ti", "Cl", "Cl", "Cl", "Cl", "Cl", "Cl", "Cl"], "positions_A": [[2.363, 5.104, 30.338], [4.45, 6.312, 26.451], [2.381, 7.498, 28.382], [2.39, 5.121, 24.878], [4.437, 6.3, 31.885], [0.297, 8.682, 30.34], [2.389, 9.88, 26.451], [0.315, 11.07, 28.374], [0.329, 8.695, 24.879], [2.369, 9.878, 31.885], [6.493, 5.104, 30.332], [8.589, 6.311, 26.45], [6.51, 7.499, 28.374], [6.521, 5.119, 24.907], [8.562, 6.298, 31.887], [4.429, 8.681, 30.336], [6.519, 9.885, 26.44], [4.45, 11.073, 28.374], [4.455, 8.692, 24.878], [6.497, 9.877, 31.889], [0.001, -0.007, 21.511], [2.946, 1.019, 21.51], [0.592, 3.07, 21.51], [-1.769, 5.108, 21.486], [5.906, 2.046, 21.51], [3.544, 4.083, 21.509], [1.176, 6.133, 21.512], [4.718, 5.45, 19.818], [-0.588, 6.475, 19.818], [1.18, 1.364, 19.824], [-1.177, 3.406, 19.818], [6.49, 0.342, 19.824], [4.132, 2.385, 19.824], [1.771, 4.43, 19.824], [-2.36, 6.812, 18.684], [4.721, 0.682, 18.684], [2.36, 2.724, 18.687], [0.001, 4.768, 18.683], [-0.589, 1.701, 18.684], [5.31, 3.745, 18.683], [2.948, 5.79, 18.684], [-0.002, 0.002, 17.55], [2.948, 1.024, 17.551], [0.589, 3.066, 17.551], [-1.771, 5.11, 17.549], [5.898, 2.044, 17.55], [3.537, 4.088, 17.551], [1.179, 6.133, 17.55], [4.719, 5.45, 15.862], [-0.59, 6.471, 15.862], [1.18, 1.362, 15.862], [-1.18, 3.406, 15.862], [6.489, 0.341, 15.862], [4.13, 2.384, 15.862], [1.77, 4.428, 15.862], [0.0, 0.0, 12.653], [2.95, 1.022, 12.653], [0.59, 3.065, 12.653], [-1.77, 5.109, 12.653], [5.899, 2.044, 12.653], [3.54, 4.087, 12.653], [1.18, 6.131, 12.653], [4.719, 5.45, 10.961], [-0.59, 6.471, 10.961], [1.18, 1.362, 10.961], [-1.18, 3.406, 10.961], [6.489, 0.341, 10.961], [4.13, 2.384, 10.961], [1.77, 4.428, 10.961], [-2.36, 6.812, 9.826], [4.719, 0.681, 9.826], [2.36, 2.725, 9.826], [0.0, 4.768, 9.826], [-0.59, 1.703, 9.826], [5.309, 3.746, 9.826], [2.95, 5.79, 9.826], [0.0, 0.0, 8.691], [2.95, 1.022, 8.691], [0.59, 3.065, 8.691], [-1.77, 5.109, 8.691], [5.899, 2.044, 8.691], [3.54, 4.087, 8.691], [1.18, 6.131, 8.691], [4.719, 5.45, 7.0], [-0.59, 6.471, 7.0], [1.18, 1.362, 7.0], [-1.18, 3.406, 7.0], [6.489, 0.341, 7.0], [4.13, 2.384, 7.0], [1.77, 4.428, 7.0]]}, "structure_after_dft": {"cell_A": [[8.259, 0.0, 0.0], [-4.129, 7.152, 0.0], [0.0, 0.0, 38.889]], "symbols": ["Bi", "Bi", "Se", "Se", "Se", "Bi", "Bi", "Se", "Se", "Se", "Bi", "Bi", "Se", "Se", "Se", "Bi", "Bi", "Se", "Se", "Se", "Cl", "Cl", "Cl", "Cl", "Cl", "Cl", "Cl", "Ti", "Ti", "Ti", "Ti", "Ti", "Ti", "Ti", "C", "C", "C", "C", "C", "C", "C", "Ti", "Ti", "Ti", "Ti", "Ti", "Ti", "Ti", "Cl", "Cl", "Cl", "Cl", "Cl", "Cl", "Cl", "Cl", "Cl", "Cl", "Cl", "Cl", "Cl", "Cl", "Ti", "Ti", "Ti", "Ti", "Ti", "Ti", "Ti", "C", "C", "C", "C", "C", "C", "C", "Ti", "Ti", "Ti", "Ti", "Ti", "Ti", "Ti", "Cl", "Cl", "Cl", "Cl", "Cl", "Cl", "Cl"], "positions_A": [[2.379, 5.112, 30.243], [4.441, 6.306, 26.368], [2.38, 7.497, 28.3], [2.378, 5.115, 24.799], [4.445, 6.304, 31.794], [0.314, 8.689, 30.243], [2.38, 9.877, 26.368], [0.313, 11.071, 28.293], [0.317, 8.689, 24.799], [2.379, 9.882, 31.794], [6.509, 5.112, 30.237], [8.577, 6.307, 26.368], [6.508, 7.499, 28.294], [6.51, 5.113, 24.825], [8.572, 6.303, 31.794], [4.445, 8.689, 30.243], [6.509, 9.881, 26.353], [4.446, 11.073, 28.294], [4.443, 8.686, 24.799], [6.509, 9.881, 31.797], [-0.0, -0.005, 21.441], [2.946, 1.02, 21.441], [0.591, 3.071, 21.441], [-1.77, 5.109, 21.414], [5.905, 2.046, 21.44], [3.544, 4.085, 21.44], [1.176, 6.134, 21.441], [4.718, 5.449, 19.742], [-0.59, 6.473, 19.743], [1.179, 1.362, 19.748], [-1.178, 3.406, 19.742], [6.49, 0.341, 19.748], [4.13, 2.384, 19.748], [1.77, 4.429, 19.748], [-2.36, 6.813, 18.635], [4.721, 0.683, 18.636], [2.36, 2.725, 18.638], [0.001, 4.769, 18.635], [-0.589, 1.702, 18.636], [5.31, 3.746, 18.635], [2.948, 5.791, 18.636], [-0.0, 0.0, 17.529], [2.95, 1.023, 17.53], [0.591, 3.065, 17.53], [-1.77, 5.109, 17.527], [5.9, 2.043, 17.529], [3.539, 4.087, 17.53], [1.18, 6.131, 17.529], [4.719, 5.45, 15.834], [-0.59, 6.471, 15.834], [1.18, 1.362, 15.834], [-1.18, 3.406, 15.834], [6.489, 0.341, 15.834], [4.13, 2.384, 15.834], [1.77, 4.428, 15.834], [0.0, 0.0, 12.723], [2.95, 1.022, 12.723], [0.59, 3.065, 12.723], [-1.77, 5.109, 12.723], [5.899, 2.044, 12.723], [3.54, 4.087, 12.723], [1.18, 6.131, 12.723], [4.719, 5.45, 11.027], [-0.59, 6.471, 11.027], [1.18, 1.362, 11.027], [-1.18, 3.406, 11.027], [6.489, 0.341, 11.027], [4.13, 2.384, 11.027], [1.77, 4.428, 11.027], [-2.36, 6.812, 9.92], [4.719, 0.681, 9.92], [2.36, 2.725, 9.92], [0.0, 4.768, 9.92], [-0.59, 1.703, 9.92], [5.309, 3.746, 9.92], [2.95, 5.79, 9.92], [0.0, 0.0, 8.814], [2.95, 1.022, 8.814], [0.59, 3.065, 8.814], [-1.77, 5.109, 8.814], [5.899, 2.044, 8.814], [3.54, 4.087, 8.814], [1.18, 6.131, 8.814], [4.719, 5.45, 7.117], [-0.59, 6.471, 7.117], [1.18, 1.362, 7.117], [-1.18, 3.406, 7.117], [6.489, 0.341, 7.117], [4.13, 2.384, 7.117], [1.77, 4.428, 7.117]]}}], "notes_on_the_results": {"notes": ["in the slab's own method the sheet's conduction edge lies at −0.21 eV from the Fermi level, so with 0.1 eV of smearing electrons enter that band and hold the Fermi level there; the electron barrier uses HSE06's edge with its spin–orbit shift, which lies at −0.51 eV from that one", "a negative electron barrier means that there is none, and its size is overstated, by up to 0.51 eV, since in the slab's own method, which has no spin–orbit coupling, that band begins to fill so much later"]}, "run_times": ["starting structure from the learned potential PET-MAD (90 atoms): 56 s on 16 vCPUs (AMD EPYC).", "r²SCAN+rVV10 relaxation in our DFT code (90 atoms): 1,283 s on 16 vCPUs (AMD EPYC).", "r²SCAN+rVV10 single point in our DFT code (90 atoms): 246 s on 60 vCPUs (Intel Xeon).", "r²SCAN+rVV10 single points on the whole and its two parts in our DFT code (90 atoms): 341 s on 16 vCPUs (AMD EPYC).", "HSE06 run on the free sheet of Bi₂Se₃ for its spin–orbit shifts, without the coupling, started from r²SCAN, in our DFT code (5 atoms): 58 s on 16 vCPUs (Intel Xeon).", "HSE06 run on the free sheet of Bi₂Se₃ for its spin–orbit shifts, with the coupling, started from r²SCAN, in our DFT code (5 atoms): 725 s on 16 vCPUs (Intel Xeon)."]}